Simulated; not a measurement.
{"material": "A free film of monoclinic (P2₁/c) HfO2 with (001) faces, 6 layers of cations thick, at its crystal's own lattice, with 3 × (H2O taken up) on each face of the cell", "series": ["A free film of monoclinic (P2₁/c) HfO2 with (001) faces, 6 layers of cations thick, at its crystal's own lattice, with both faces ended alike. What changes is the ending.", "A free film of monoclinic (P2₁/c) HfO2 with (001) faces, 6 layers of cations thick, at its crystal's own lattice, with n × (H2O taken up) on each face of the cell. What changes is the number n.", "A free film of a compound in the phase monoclinic (P2₁/c) with (001) faces, 6 layers of cations thick, at its crystal's own lattice, with 3 × (H2O taken up) on each face of the cell. What changes is the compound.", "A free film of HfO2 with faces that come from the fluorite cube's {100}, 6 layers of cations thick, at its crystal's own lattice, with 3 × (H2O taken up) on each face of the cell. What changes is the phase and its face."], "method": "Plane-wave PAW DFT in VASP 6.6.1, with static nuclei and a 600 eV cutoff, on a neutral periodic film of Hf12O30H12 with 14 Å of vacuum and a dipole correction. It was cut from the crystal's r²SCAN+rVV10 structure (indexed on a cell of 5.087, 5.183 and 5.249 Å at 90.0°, 99.3° and 90.0°), with a face of 5.087 × 5.183 Å at 90.0°. Energies are on a 2×2 k-mesh that is shifted off Γ. Levels are on a 2×2 one with Γ, which can miss a band's edge, and so are HSE06's energies, as differences from r²SCAN+rVV10's. One-shot HSE06 is HSE06's energy and levels on r²SCAN+rVV10's orbitals, without self-consistency. There is no vibrational energy, substrate or electrode. The learned potential PET-MAD, with an electrostatic term of ours, relaxed 691 arrangements of a face on 1 cut of the crystal, with the inside held, and then 48 whole films. It also relaxed 6 starts made from the forms that like films take at another thickness or strain, in a smaller cell or in a like compound. With steps from PET-MAD, r²SCAN+rVV10 relaxed 6 structures, and this is the lowest that keeps the phase. The others ended +0.06, +0.10, +0.12, +0.12 and +0.13 eV from it. No larger cell was searched, and no other phase unless this film or a like one fell into it. Every atom was free, with no symmetry. The other functionals' values are single points on that structure and on its crystal's. By our own marks, a film keeps its phase if at most a twentieth of its middle layers' bonds break, as few are new, and as vectors they lie within 0.42 Å of the crystal's on average. A bond that moves by over 1.2 Å counts as broken.", "known_errors": ["r²SCAN+rVV10's adsorption energies of water, with no vibrations, against 10 heats measured on oxides' powders: 39% off on average (our mark is 25%), and 10 are too large in size; the changes between them are 59% off (mark 50%), and 26 of 33 go the right way. This missed our marks.", "r²SCAN+rVV10's adsorption energies of water and ammonia, with no vibrations, against 6 from thermal desorption off single faces of TiO2 and MgO: 24% off on average (our mark is 25%), and 5 are too large in size; the changes between them are 40% off (mark 50%), and 6 of 6 go the right way. This met our marks.", "r²SCAN+rVV10's surface energies with water, against 7 measured on powders: 62% off on average (our mark is 25%), and 0 are too large in size; the changes between them are 92% off (mark 50%), and 13 of 17 go the right way. This missed our marks.", "The crystals' ionisation energies in HSE06, one-shot or self-consistent, against 9 from photoemission on oxides and GaN: 7% off on average (our mark is 10%), and 3 are too large in size; the changes between them are 71% off (mark 50%), and 24 of 27 go the right way. This missed our marks.", "A search with twice the effort, from another seed, found a lower form, by over 0.02 J/m², in 3 of 34 films with an ending or moved ions that keep their phase. The largest gain was 0.09 J/m², or 8% of their mean surface energy.", "The records give the forms so found, but a film with no such start may have missed as much.", "With hydrogen on the faces, the levels depend on which of several nearly tied arrangements is lowest. In 33 of our first 94 watered films with several forms, those within 0.1 eV of each other differed by over 0.5 eV in the vacuum's step, and by up to 1.9 eV, or 30% of an ionisation energy.", "In PBEsol, Quantum ESPRESSO's energies for each area differ from VASP's by 1.1% on average, in 82 of our bare films.", "On average over the 348 of our bare HfO2 films that had both, one-shot HSE06 differs from self-consistent HSE06 by 0.3% in the energy for each area, +0.05 eV (+0.6%) in the ionisation energy and +0.13 eV (+2.5%) in the gap.", "Another code, our DFT code, with its own PAW files, puts the polar, antipolar and tetragonal crystals' r²SCAN+rVV10 energies over the monoclinic's within 2.1 meV per cation of VASP's, and within 3.5%."], "doubts": ["Some of these results are doubtful; see the notes after them."], "thickness_at_the_crystal's_density_nm": 1.55, "r²SCAN+rVV10_phase": "Of the 42 bonds that its middle has as cut, it has broken 0, and it has made 0 new. As vectors they lie 0.01 Å from the crystal's. The coordination there is 6.8. So it keeps its phase.", "energies": {"about": "The film's energy over that of its crystal and the gases, for the area of its two faces, so it's their mean. The cell takes up 6 H2O, as free molecules at 0 K.", "surface_energy_J_per_m2": {"r²SCAN+rVV10": -0.5, "r²SCAN": -0.483, "PBEsol": -0.591, "LDA": -1.062, "one-shot HSE06": -0.288, "HSE06": -0.297}, "the_compound's_usual_phase": "monoclinic (P2₁/c)", "the_film's_energy_over_that_phase's_crystal_and_the_gases_meV_per_cation": {"r²SCAN+rVV10": -137.2, "r²SCAN": -132.4, "PBEsol": -162.0, "LDA": -291.3, "one-shot HSE06": -79.0, "HSE06": -81.4}, "coverage": "11.38 × (H2O taken up) per nm²", "energy_of_the_change_from_the_bare_film_eV": {"for": "each (H2O taken up)", "r²SCAN+rVV10": -1.39, "r²SCAN": -1.234, "PBEsol": -1.256, "LDA": -1.673, "one-shot HSE06": -1.045, "HSE06": -1.047, "methods_agree_on_the_sign": "yes"}}, "r²SCAN+rVV10_stress": {"about": "The film's stress beyond its crystal's, as the mean of its two faces. It's positive where a face would shrink, and x is along the cell's first axis.", "surface_stress_N_per_m": {"xx": -1.07, "yy": 0.9, "xy": -0.11}}, "levels_eV": {"the_top's_vacuum_over_the_bottom's": {"r²SCAN+rVV10": 0.0, "r²SCAN": 0.0, "PBEsol": 0.0, "LDA": 0.0, "HSE06": 0.0}, "about_the_edges": "Against the vacuum beside each face. The film's own edges are its last filled and first empty levels, wherever in the film they lie. The crystal's edges are those of the bulk, placed by the mean potential at the middle layers' cations, so they leave out surface states and confinement.", "the_film's_own_edges": {"r²SCAN+rVV10": {"top": {"ionisation_energy": 7.08, "electron_affinity": 2.4}, "bottom": {"ionisation_energy": 7.07, "electron_affinity": 2.4}, "gap": 4.67}, "one-shot HSE06": {"top": {"ionisation_energy": 7.82, "electron_affinity": 1.94}, "bottom": {"ionisation_energy": 7.82, "electron_affinity": 1.93}, "gap": 5.89}, "HSE06": {"top": {"ionisation_energy": 7.82, "electron_affinity": 2.03}, "bottom": {"ionisation_energy": 7.82, "electron_affinity": 2.03}, "gap": 5.79}}, "the_crystal's_edges": {"r²SCAN+rVV10": {"top": {"ionisation_energy": 7.01, "electron_affinity": 2.46}, "bottom": {"ionisation_energy": 7.01, "electron_affinity": 2.45}, "gap": 4.55}, "one-shot HSE06": {"top": {"ionisation_energy": 7.75, "electron_affinity": 1.99}, "bottom": {"ionisation_energy": 7.75, "electron_affinity": 1.99}, "gap": 5.76}, "HSE06": {"top": {"ionisation_energy": 7.75, "electron_affinity": 2.09}, "bottom": {"ionisation_energy": 7.75, "electron_affinity": 2.09}, "gap": 5.66}}, "change_in_the_crystal's_ionisation_energy_from_the_bare_film_as_the_faces'_mean": {"r²SCAN+rVV10": -0.77, "one-shot HSE06": -0.77, "HSE06": -0.75, "methods_agree_on_the_sign": "yes"}}, "r²SCAN+rVV10_structure": {"about": "Coordinations are Hoppe's effective ones, with their weighted bond lengths. An anion's charge is Bader's, with its hydrogens'. A face's anions are those down to 1.2 Å under its outer layer of cations.", "space_group_within_0.05_A": "P-1", "its_cut_leaves_two_like_faces": true, "the_crystal": {"coordination": 6.8, "bond_A": 2.125, "bader_charge_e": 2.65, "anions": ["4 O on 3 cations at 2.08 Å, -1.30 e", "4 O on 4 cations at 2.19 Å, -1.35 e"]}, "layers_of_cations_from_the_top": {"coordination": [6.6, 6.7, 6.8, 6.8, 6.7, 6.6], "bond_A": [2.125, 2.124, 2.125, 2.125, 2.124, 2.125], "bader_charge_e": [2.66, 2.65, 2.65, 2.65, 2.65, 2.66]}, "spacings_between_them_A": [2.612, 2.592, 2.595, 2.592, 2.612], "their_changes_from_the_crystal's_percent": [0.8, 0.1, 0.2, 0.1, 0.8], "each_face's_anions_and_any_foreign_ones_inside": {"top": ["1 O on 2 cations at 2.03 Å, -1.28 e", "1 O on 3 cations at 2.09 Å, -1.31 e", "2 OH on 2 cations at 2.16 Å, -0.69 e", "1 OH2 on 0 cations, -0.00 e", "1 OH2 on 1 cation at 2.34 Å, +0.00 e"], "bottom": ["1 O on 2 cations at 2.03 Å, -1.28 e", "1 O on 3 cations at 2.09 Å, -1.31 e", "2 OH on 2 cations at 2.16 Å, -0.69 e", "1 OH2 on 0 cations, -0.00 e", "1 OH2 on 1 cation at 2.34 Å, +0.00 e"]}, "cell_A": [[5.087, 0.0, 0.0], [0.0, 5.183, 0.0], [0.0, 0.0, 33.7]], "fractional_positions": {"O": "0.1752 0.9381 0.7925; 0.7006 0.8282 0.7626; 0.4095 0.2793 0.7323; 0.2627 0.7719 0.7228; 0.9370 0.1535 0.7072; 0.8075 0.6542 0.6809; 0.4641 0.2346 0.6567; 0.3677 0.7540 0.6496; 0.0179 0.3435 0.6296; 0.8973 0.8421 0.6023; 0.5498 0.2604 0.5799; 0.4500 0.7428 0.5736; 0.0996 0.1608 0.5522; 0.9820 0.6602 0.5250; 0.6327 0.2420 0.5031; 0.5329 0.7594 0.4969; 0.1836 0.3413 0.4750; 0.0661 0.8407 0.4478; 0.7156 0.2587 0.4264; 0.6158 0.7411 0.4201; 0.2683 0.1594 0.3977; 0.1477 0.6579 0.3704; 0.7978 0.2474 0.3504; 0.7014 0.7667 0.3433; 0.3581 0.3471 0.3191; 0.2287 0.8477 0.2928; 0.9030 0.2293 0.2772; 0.7561 0.7220 0.2677; 0.4651 0.1733 0.2374; 0.9906 0.0634 0.2075", "H": "0.2103 0.1171 0.7862; 0.5566 0.8524 0.7812; 0.8636 0.8832 0.7765; 0.2111 0.8530 0.7661; 0.5349 0.4026 0.7425; 0.0574 0.0126 0.7159; 0.1082 0.9886 0.2841; 0.6306 0.5987 0.2575; 0.9546 0.1483 0.2339; 0.3021 0.1184 0.2235; 0.6091 0.1491 0.2188; 0.9555 0.8844 0.2138", "Hf": "0.5748 0.9564 0.6988; 0.1624 0.4707 0.6870; 0.6759 0.5398 0.6220; 0.2409 0.0434 0.6089; 0.7566 0.9589 0.5450; 0.3253 0.4599 0.5320; 0.8404 0.5416 0.4680; 0.4090 0.0425 0.4550; 0.9247 0.9580 0.3911; 0.4897 0.4616 0.3780; 0.0032 0.5306 0.3130; 0.5908 0.0450 0.3012"}}, "notes_on_the_results": {"doubts": ["Some of its molecules are on no cation, and can turn at little cost, so its levels and the vacuum's step are those of just one of many nearly tied arrangements."]}, "run_times": ["a crystal's r²SCAN+rVV10 relaxation in VASP, with steps from PET-MAD (12 atoms): 473 s on 16 vCPUs (AMD EPYC).", "a search of the faces with the learned potential PET-MAD, 5 runs (36 to 54 atoms): 132 to 485 s each on 16 vCPUs (AMD EPYC, Intel Xeon).", "a film's r²SCAN+rVV10 relaxation in VASP, with steps from PET-MAD, 7 runs (36 to 54 atoms): 593 to 2,242 s each on 16 vCPUs (AMD EPYC, Intel Xeon).", "relaxations with the learned potential PET-MAD, 3 runs (36 to 54 atoms): 30 to 69 s each on 8 vCPUs (AMD EPYC, Intel Xeon).", "a film's single points in VASP, in r²SCAN+rVV10, r²SCAN, PBEsol and the LDA, with Bader's charges by critic2, 2 runs (36 to 54 atoms): 559 to 654 s each on 16 vCPUs (AMD EPYC).", "a film's one-shot HSE06 single point in VASP, after one in r²SCAN+rVV10, 2 runs (36 to 54 atoms): 265 to 517 s each on 16 vCPUs (AMD EPYC).", "a film's HSE06 single point in VASP, after one in r²SCAN+rVV10, 2 runs (36 to 54 atoms): 1,629 to 2,010 s each on 32 vCPUs (AMD EPYC, Intel Xeon).", "a crystal's single points in VASP, in r²SCAN+rVV10, r²SCAN, PBEsol and the LDA, with Bader's charges by critic2 (12 atoms): 188 s on 8 vCPUs (AMD EPYC).", "a crystal's one-shot HSE06 single point in VASP, after one in r²SCAN+rVV10, 2 runs (12 atoms): 135 to 137 s each on 8 vCPUs (AMD EPYC).", "a crystal's HSE06 single point in VASP, after one in r²SCAN+rVV10 (12 atoms): 495 s on 16 vCPUs (AMD EPYC).", "a crystal's single points in VASP, in r²SCAN+rVV10, r²SCAN, PBEsol and the LDA, with Bader's charges by critic2 (12 atoms): 176 s on 16 vCPUs (AMD EPYC).", "a crystal's HSE06 single point in VASP, after one in r²SCAN+rVV10 (12 atoms): 583 s on 32 vCPUs (AMD EPYC).", "a film's r²SCAN+rVV10 single point in VASP, as a triplet (36 atoms): 934 s on 16 vCPUs (AMD EPYC).", "a molecule's r²SCAN+rVV10 relaxation in VASP, and its single points in the other functionals (3 atoms): 457 s on 16 vCPUs (AMD EPYC)."]}